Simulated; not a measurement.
{"material": "amorphous SiO₂/largely crystalline HfO₂ with an oxide layer of 50% Ti and 50% U", "family": "dipole layers between amorphous silica and largely crystalline hafnia", "design": {"dopant": "U", "codopant": "Ti", "share": 50}, "added_cations_1e14_per_cm2": {"Ti": 3.63, "U": 3.63}, "method": "Learned potentials made this structure. NEP89 quenched the two films, and PET-MAD relaxed them, and then, with every mass set to 25 u, melted the middle of the stack at 5000 K, held it at 3200 K for 4.5 ps, cooled it to 1400 K in 9 ps and then to 100 K, and relaxed it. r²SCAN at 500 eV (PAW, Γ point, dipole correction) then relaxed it for up to 12 steps, towards 0.12 eV/Å. Atoms tagged 0 stayed where the potentials put them, and those tagged 2 moved as one body. The undoped stacks' and crystalline oxides' values were calculated beforehand in the DFT code, with the same PAW files. A threshold shift is the vacuum step of a blank, which is the same stack with a layer of HfO₂, less this stack's.", "check_against_measurements": "This method missed its check: for six elements, differences between mean shifts were 0.32 V off, where 0.25 was allowed and predicting no change gives 0.44. That supports a large change's direction, and not its size. The other quantities are unchecked. Measured with Ti alone, in other stacks: about +0.25 V for 1 nm of its oxide (Maeng et al., Applied Physics Letters 96, 082905, 2010). No measured shift was compared for U.", "limits": "There is no silicon channel, gate metal or fixed charge, and the layer was put at the interface by hand. The potentials have no explicit long-range electrostatics. PET-MAD's energies favour large dipoles more than r²SCAN's do, so it probably exaggerates differences between layers. The slab's free faces can set its gap. The melt's height is fixed by an assumed volume for each oxide, which the added thickness mostly repeats.", "note": "This is one small glass. Its step scatters from glass to glass by 0.6 to 1.2 V, depending on the layer, so only the mean of many is a prediction. A state's shares are as the DFT code divides it among the atoms, and another division would give other shares.", "zero_of_the_shifts": "The blank only adds HfO₂ to HfO₂, which should shift nothing, yet its vacuum step lies 0.26 ± 0.05 V from that of the stack with no layer, for an unknown cause. So the zero of these shifts is unsure by about that much, and those from the blank were mostly more negative than the measured ones. This layer's mean shift is negative from the blank and positive from the stack with no layer, so the calculation doesn't show which way it moves a threshold.", "threshold_shift_of_all_cells_V": {"mean": -0.193, "standard_error": 0.068, "cells": 116, "mean_from_the_stack_with_no_layer": 0.072}, "r2SCAN": {"vacuum_step_hafnia_less_silica_eV": -2.003, "slab_gap_eV": 1.357, "highest_filled_state_shares": {"O": 0.94, "Si": 0.03, "Hf": 0.0, "U": 0.02, "Ti": 0.01}, "lowest_empty_state_shares": {"O": 0.1, "Si": 0.0, "Hf": 0.0, "U": 0.9, "Ti": 0.0}, "threshold_shift_V": 1.269, "largest_force_left_eV_per_angstrom": 0.09, "dopants": {"Ti": {"effective_coordination_number": 4.71, "oxygen_bond_angstrom": 1.881, "share_of_its_oxygens_on_Si": 0.35, "share_of_its_oxygens_on_Hf": 0.65}, "U": {"effective_coordination_number": 4.55, "oxygen_bond_angstrom": 2.025, "share_of_its_oxygens_on_Si": 0.21, "share_of_its_oxygens_on_Hf": 0.53}}, "Si_O_Si_bridges": 41, "oxygens_on_one_Si": 14, "O_O_bonds": 0}, "structure_from_the_learned_potentials": {"cell_angstrom": [10.5, 10.5, 30.0], "elements": "O O Si O O O O O O O Si O O O Si Si O O Si Si O O Si Si O O Si O Si Si O Si Si Si Si Si O Si Si O Si O Si O O O O O Si O O O O O O Si O O O O O O O Si O O Si O O O O O O Hf Hf Hf O O O Hf O O O O O Hf O O O Hf Hf Hf O O O Hf O O O O O Hf O O O O O O O Hf O O O O Hf O Hf O O Hf Hf O O O Hf O O O O O Hf O Hf Hf Hf Hf O Hf O O O Hf O Hf O O U O Ti O O O O O O U O O O Ti Ti O O Ti U O O O O O U O", "tags": "1010001011010010111101101000001110001111111110101111000010000010000101112211222121112211111212222121121221212212111112122111222222211112111222211111111111111111111111111111", "positions_angstrom": [[8.638, 9.056, 10.127], [10.096, 2.97, 6.246], [0.761, 10.222, 11.456], [10.276, 7.886, 8.369], [8.275, 9.634, 7.726], [0.673, 5.413, 7.487], [8.436, 5.326, 10.358], [6.567, 9.819, 5.581], [1.287, 6.23, 9.887], [2.183, 0.017, 12.138], [7.968, 6.648, 6.595], [4.445, 10.216, 13.201], [10.433, 0.871, 7.79], [6.603, 4.826, 8.587], [7.04, 7.654, 15.556], [10.237, 1.318, 6.236], [9.97, 0.01, 15.976], [9.817, 6.249, 13.325], [9.059, 1.734, 12.013], [1.591, 5.03, 10.953], [8.426, 7.992, 5.739], [3.887, 1.677, 11.206], [6.15, 4.542, 12.878], [3.906, 7.888, 8.145], [4.626, 7.6, 12.058], [9.047, 0.356, 5.611], [1.273, 0.52, 8.621], [5.052, 3.951, 6.765], [8.095, 9.594, 6.113], [8.754, 8.41, 8.677], [6.069, 4.621, 11.263], [5.31, 8.115, 10.7], [3.224, 2.518, 9.988], [2.573, 0.771, 6.081], [4.541, 2.48, 7.216], [5.128, 10.182, 6.246], [10.493, 9.069, 12.3], [3.481, 0.873, 12.572], [7.692, 9.518, 11.377], [7.884, 8.328, 12.429], [6.839, 5.445, 10.085], [6.154, 9.488, 10.854], [3.876, 3.39, 14.441], [2.785, 4.026, 10.432], [1.88, 5.609, 12.423], [2.347, 10.496, 7.517], [7.043, 3.304, 13.462], [4.578, 6.407, 7.996], [9.346, 3.982, 10.211], [0.214, 4.16, 11.032], [6.31, 6.959, 10.19], [8.522, 2.765, 10.875], [7.896, 7.128, 8.164], [5.435, 1.147, 6.928], [3.135, 2.264, 6.42], [9.962, 4.317, 7.208], [8.013, 0.478, 12.024], [4.354, 2.448, 8.822], [2.32, 7.533, 7.906], [6.473, 6.124, 6.238], [8.878, 5.3, 6.485], [1.109, 0.936, 5.401], [4.129, 8.415, 9.64], [0.96, 6.769, 8.381], [9.624, 3.639, 8.655], [4.681, 8.892, 7.131], [5.628, 5.337, 7.388], [1.888, 1.842, 9.343], [3.78, 10.468, 5.322], [10.456, 1.12, 11.518], [3.349, 2.08, 13.661], [1.003, 9.966, 9.837], [5.671, 5.661, 22.668], [6.926, 2.159, 24.249], [1.504, 4.177, 16.672], [6.032, 2.26, 20.582], [8.394, 5.663, 22.854], [5.672, 2.159, 22.667], [5.634, 0.41, 24.624], [1.345, 6.213, 14.235], [5.632, 7.416, 24.623], [9.552, 0.319, 21.073], [6.469, 8.264, 17.046], [5.755, 10.365, 18.606], [0.379, 3.911, 24.615], [9.511, 7.411, 23.142], [1.519, 7.581, 20.037], [1.858, 2.739, 20.244], [1.507, 5.146, 18.91], [2.807, 9.138, 20.693], [2.538, 7.007, 18.21], [6.928, 9.158, 24.249], [6.935, 0.53, 20.867], [3.147, 2.162, 22.863], [5.675, 9.156, 22.665], [9.509, 3.911, 23.141], [0.38, 0.41, 24.616], [9.668, 7.44, 21.03], [8.396, 9.16, 22.855], [1.038, 8.581, 17.699], [3.838, 8.74, 19.017], [4.258, 7.414, 23.153], [6.647, 7.618, 19.92], [8.076, 7.409, 24.672], [2.821, 3.911, 24.675], [6.764, 5.295, 18.911], [5.633, 3.913, 24.624], [9.806, 3.963, 20.945], [8.074, 3.911, 24.667], [1.671, 9.16, 24.249], [9.561, 2.908, 18.76], [0.379, 7.411, 24.616], [4.355, 7.535, 21.137], [2.575, 4.261, 14.938], [5.524, 5.897, 20.459], [8.938, 8.558, 18.64], [0.125, 1.891, 20.266], [0.422, 5.655, 22.659], [0.594, 2.388, 16.638], [1.672, 5.659, 24.248], [6.928, 5.661, 24.248], [4.021, 5.82, 19.076], [4.242, 0.091, 21.046], [7.056, 2.588, 18.711], [9.51, 0.412, 23.143], [3.144, 9.164, 22.863], [2.82, 0.412, 24.678], [3.145, 5.663, 22.862], [0.419, 2.159, 22.661], [8.076, 0.41, 24.67], [4.26, 0.412, 23.154], [4.661, 4.438, 13.472], [7.793, 7.015, 18.251], [10.198, 9.224, 19.986], [5.891, 9.464, 20.464], [4.261, 3.913, 23.152], [4.557, 4.01, 20.984], [3.2, 3.813, 19.386], [7.116, 0.934, 16.542], [0.421, 9.156, 22.661], [8.392, 2.16, 22.855], [1.673, 2.16, 24.247], [2.819, 7.411, 24.676], [0.182, 5.793, 20.432], [0.001, 4.763, 15.213], [7.687, 6.3, 16.256], [9.335, 1.522, 17.026], [4.573, 2.217, 19.138], [4.329, 8.414, 13.623], [9.239, 5.682, 19.009], [8.281, 8.439, 14.926], [4.921, 2.906, 15.636], [7.147, 5.67, 13.545], [5.672, 7.814, 14.711], [9.413, 2.614, 13.358], [1.445, 9.338, 15.994], [3.43, 8.175, 16.712], [0.357, 7.958, 14.846], [3.111, 3.406, 17.477], [9.378, 8.038, 13.452], [8.187, 4.066, 19.447], [7.202, 3.863, 20.955], [10.16, 0.513, 18.634], [4.819, 9.176, 17.395], [8.682, 4.357, 14.32], [8.469, 3.169, 15.993], [2.779, 7.715, 14.184], [1.782, 6.201, 16.513], [1.449, 10.415, 20.238], [1.98, 10.465, 14.764], [5.537, 1.739, 17.284], [4.309, 0.196, 16.54]]}, "structure_after_r2SCAN": {"cell_angstrom": [10.5, 10.5, 30.0], "elements": "O O Si O O O O O O O Si O O O Si Si O O Si Si O O Si Si O O Si O Si Si O Si Si Si Si Si O Si Si O Si O Si O O O O O Si O O O O O O Si O O O O O O O Si O O Si O O O O O O Hf Hf Hf O O O Hf O O O O O Hf O O O Hf Hf Hf O O O Hf O O O O O Hf O O O O O O O Hf O O O O Hf O Hf O O Hf Hf O O O Hf O O O O O Hf O Hf Hf Hf Hf O Hf O O O Hf O Hf O O U O Ti O O O O O O U O O O Ti Ti O O Ti U O O O O O U O", "tags": "1010001011010010111101101000001110001111111110101111000010000010000101112211222121112211111212222121121221212212111112122111222222211112111222211111111111111111111111111111", "positions_angstrom": [[8.613, 9.034, 10.136], [10.096, 2.97, 6.246], [0.767, 10.088, 11.447], [10.276, 7.886, 8.369], [8.275, 9.634, 7.726], [0.673, 5.413, 7.487], [8.4, 5.215, 10.423], [6.567, 9.819, 5.581], [1.293, 6.201, 9.885], [2.25, -0.233, 12.05], [7.968, 6.648, 6.595], [4.446, 10.15, 13.221], [10.433, 0.871, 7.79], [6.603, 4.826, 8.587], [6.929, 7.398, 15.466], [10.237, 1.318, 6.236], [9.853, -0.162, 15.909], [9.778, 6.148, 13.345], [9.097, 1.643, 12.023], [1.594, 4.988, 10.93], [8.426, 7.992, 5.739], [3.879, 1.582, 11.175], [6.033, 4.439, 12.838], [3.906, 7.888, 8.145], [4.542, 7.53, 12.037], [9.047, 0.356, 5.611], [1.273, 0.52, 8.621], [5.052, 3.951, 6.765], [8.095, 9.594, 6.113], [8.754, 8.41, 8.677], [6.01, 4.495, 11.23], [5.294, 8.058, 10.707], [3.229, 2.484, 9.983], [2.573, 0.771, 6.081], [4.541, 2.48, 7.216], [5.128, 10.182, 6.246], [10.498, 8.915, 12.27], [3.455, 0.738, 12.505], [7.676, 9.463, 11.39], [7.856, 8.254, 12.428], [6.817, 5.374, 10.102], [6.129, 9.433, 10.909], [3.722, 3.227, 14.352], [2.809, 3.991, 10.454], [1.867, 5.554, 12.414], [2.347, 10.496, 7.517], [6.921, 3.222, 13.524], [4.578, 6.407, 7.996], [9.355, 3.913, 10.213], [0.23, 4.103, 11.015], [6.308, 6.892, 10.256], [8.601, 2.626, 10.835], [7.896, 7.128, 8.164], [5.435, 1.147, 6.928], [3.135, 2.264, 6.42], [9.962, 4.317, 7.208], [8.038, 0.402, 12.061], [4.354, 2.448, 8.822], [2.32, 7.533, 7.906], [6.473, 6.124, 6.238], [8.878, 5.3, 6.485], [1.109, 0.936, 5.401], [4.139, 8.4, 9.643], [0.96, 6.769, 8.381], [9.624, 3.639, 8.655], [4.681, 8.892, 7.131], [5.628, 5.337, 7.388], [1.875, 1.829, 9.366], [3.78, 10.468, 5.322], [10.53, 1.009, 11.697], [3.164, 1.935, 13.573], [0.944, 9.948, 9.815], [5.474, 5.331, 22.56], [6.729, 1.829, 24.141], [1.348, 3.922, 16.594], [5.832, 1.912, 20.488], [8.197, 5.333, 22.746], [5.475, 1.83, 22.559], [5.437, 0.08, 24.516], [1.28, 6.097, 14.208], [5.435, 7.086, 24.515], [9.375, -0.031, 20.956], [6.374, 7.942, 16.986], [5.619, 10.082, 18.481], [0.182, 3.582, 24.507], [9.313, 7.082, 23.034], [1.336, 7.306, 19.941], [1.669, 2.493, 20.161], [1.34, 4.854, 18.776], [2.646, 8.847, 20.59], [2.384, 6.745, 18.108], [6.731, 8.828, 24.141], [6.757, 0.2, 20.77], [2.949, 1.832, 22.755], [5.477, 8.826, 22.557], [9.311, 3.581, 23.033], [0.183, 0.081, 24.508], [9.489, 7.104, 20.918], [8.199, 8.83, 22.747], [1.023, 8.414, 17.629], [3.716, 8.468, 18.934], [4.061, 7.084, 23.045], [6.478, 7.3, 19.816], [7.878, 7.08, 24.564], [2.623, 3.582, 24.567], [6.584, 4.965, 18.833], [5.435, 3.584, 24.516], [9.613, 3.652, 20.852], [7.876, 3.582, 24.559], [1.474, 8.83, 24.141], [9.393, 2.565, 18.718], [0.181, 7.081, 24.508], [4.169, 7.222, 21.024], [2.416, 4.087, 14.86], [5.333, 5.593, 20.358], [8.846, 8.174, 18.522], [-0.025, 1.555, 20.225], [0.225, 5.326, 22.551], [0.38, 2.169, 16.526], [1.475, 5.329, 24.14], [6.73, 5.332, 24.14], [3.84, 5.515, 18.982], [4.078, -0.202, 20.938], [6.866, 2.243, 18.593], [9.312, 0.082, 23.035], [2.947, 8.834, 22.755], [2.622, 0.082, 24.57], [2.947, 5.333, 22.754], [0.222, 1.829, 22.553], [7.878, 0.08, 24.562], [4.063, 0.082, 23.046], [4.542, 4.281, 13.417], [7.642, 6.681, 18.175], [10.068, 8.887, 19.876], [5.712, 9.144, 20.361], [4.063, 3.584, 23.044], [4.374, 3.679, 20.864], [3.019, 3.524, 19.274], [6.787, 0.719, 16.308], [0.224, 8.827, 22.553], [8.195, 1.831, 22.747], [1.476, 1.831, 24.139], [2.621, 7.082, 24.568], [-0.004, 5.467, 20.324], [-0.207, 4.59, 15.211], [7.535, 5.975, 16.108], [9.138, 1.268, 16.991], [4.37, 1.891, 19.012], [4.229, 8.344, 13.582], [9.067, 5.322, 18.899], [8.2, 8.189, 14.929], [4.739, 2.696, 15.54], [7.031, 5.584, 13.48], [5.552, 7.677, 14.66], [9.326, 2.603, 13.35], [1.415, 9.226, 15.936], [3.366, 7.806, 16.64], [0.288, 7.865, 14.892], [2.926, 3.073, 17.367], [9.336, 7.928, 13.429], [7.997, 3.724, 19.372], [7.024, 3.485, 20.871], [10.01, 0.203, 18.527], [4.696, 8.858, 17.297], [8.514, 4.253, 14.377], [8.312, 2.951, 16.055], [2.652, 7.652, 14.164], [1.623, 5.957, 16.424], [1.289, 10.147, 20.179], [1.783, 10.346, 14.633], [5.299, 1.467, 17.176], [4.023, -0.126, 16.5]]}, "run_times": ["melt and quench of 2 cells with the learned potential PET-MAD, 64 runs (172 atoms): 2,239 to 7,518 s each on 4 vCPUs (AMD EPYC, Intel Xeon).", "r²SCAN relaxation, 127 runs (172 atoms): 419 to 7,161 s each on 16 vCPUs (AMD EPYC, Intel Xeon).", "HSE06 single point, 3 runs (172 atoms): 728 to 854 s each on 16 vCPUs (AMD EPYC)."]}